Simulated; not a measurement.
{"formula": "MnSe2O5", "space_group": "C2/c", "property": "band gap", "method": {"name": "HSE06, without phonons or spin–orbit coupling", "program": "dft", "known_error": "In our tests on eight chalcogenides of divalent manganese, HSE06 missed the measured gap by 0.3 eV on average, and was about 1 eV too narrow in the one oxide."}, "notes": ["Whether the gap is direct is judged in the zone of the magnetic cell, which is twice as large as the crystal's primitive cell and folds its bands.", "Excitations within a partly filled d shell can absorb light far below this gap.", "The remaining notes are on the crystal's structure and ground state.", "r²SCAN+U can choose the wrong magnetic order, or give one to a crystal that really has none."], "structure": {"cell": {"a": 8.039, "b": 10.951, "c": 5.881, "beta": 118.28}, "sites": [["Mn", "4e", 0, 0.0815, 0.25], ["Se", "8f", 0.1492, 0.3577, 0.1217], ["O", "4e", 0, 0.4203, 0.25], ["O", "8f", 0.154, 0.0663, 0.6712], ["O", "8f", 0.1901, 0.2146, 0.2282]], "relaxed_in": "r²SCAN+U (U = 1.7 eV on Mn)", "starting_structure": "a calculated one from the Materials Project"}, "values": {"band_gap_eV": 3.72, "gap_type": "indirect", "least_direct_gap_eV": 3.77, "sizes_of_the_largest_moments_within_atomic_spheres_μB": {"Mn": 4.27}}, "ground_state": {"method": "r²SCAN+U", "program": "dft", "energy_above_hull_meV_per_atom": 0, "band_gap_eV": 2.76, "magnetic_order": "antiferromagnetic"}, "run_times": {"this_property": ["HSE06 single point with band energies (32 atoms, 18 k-points, bands at 4 k-points, spin-polarised): 1.7 min on 16 vCPUs (AMD EPYC)."]}}